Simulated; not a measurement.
{"formula": "Ca2In3Sn3", "space_group": "Pmmm", "property": "Bader charges", "method": {"name": "r²SCAN, with Bader's analysis of the density", "program": "our DFT code", "known_error": "In our tests on over 100 crystals, our DFT code's and VASP's mean charges of an element differed by 0.01 e in the median, and by about 0.3 e at most, in perchlorates, where our DFT code's match a calculation with all the electrons."}, "notes": ["Sites are numbered by element in the order of the structure's list, and are given only where an element's atoms differ by 0.05 e or more.", "A Bader charge is not an oxidation state: in a salt it's usually smaller, and in an alloy it also counts how the atoms share the space.", "Our own script averages the atoms' charges, and gives any maximum of the density on a bond between two like atoms of a non-metal or metalloid to those atoms.", "Electrons between the atoms, as in an electride, count as an atom's unless the density has a maximum there.", "The values leave out spin–orbit coupling.", "The remaining notes are on the crystal's structure and ground state.", "r²SCAN puts grey tin, the reference for Sn, about 0.1 eV per atom too far below white tin, the metal (against the real difference in Mehl et al., arXiv:2010.07168). So a metal's formation energy can be about 0.1 eV too high for each Sn atom, as our fit to measured intermetallics also finds, with a wide scatter. That changes its energy above the hull only where elemental Sn is a competing phase."], "structure": {"cell": {"a": 4.658, "b": 4.872, "c": 9.24}, "sites": [["Ca", "2q", 0, 0, 0.2513], ["In", "1e", 0, 0.5, 0], ["In", "2t", 0.5, 0.5, 0.2473], ["Sn", "1b", 0.5, 0, 0], ["Sn", "1d", 0.5, 0, 0.5], ["Sn", "1g", 0, 0.5, 0.5]], "relaxed_in": "r²SCAN", "starting_structure": "a calculated one, made by putting other elements into a structure from the Materials Project or the Crystallography Open Database and relaxing it with the learned potential PET-OMat"}, "values": {"mean_charges_e": {"Ca": 1.32, "In": -0.26, "Sn": -0.61}, "charges_of_unlike_sites_e": {"In1": -0.3, "In2": -0.25, "Sn1": -0.71, "Sn2": -0.6, "Sn3": -0.53}, "mean_basin_volumes_Å3": {"Ca": 14.4, "In": 28.2, "Sn": 32.0}}, "ground_state": {"method": "r²SCAN", "program": "our DFT code", "energy_above_hull_meV_per_atom": 42, "magnetic_order": "none"}, "run_times": {"this_property": ["Our DFT code, r²SCAN single point with Bader charges (8 atoms, 450 k-points): 29 s on 4 vCPUs (AMD EPYC)."]}}